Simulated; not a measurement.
{"formula": "TlPa(BO3)2", "space_group": "C2/c", "property": "refractive index and optical absorption", "method": {"name": "r²SCAN by independent particles, moved to HSE06's gap, without excitons, local fields, phonons or spin–orbit coupling", "program": "dft", "known_error": "In our tests on 54 crystals with direct gaps over 1.2 eV, it missed the refractive index measured below the gap by 3% on average, while Abbe numbers were about a quarter too high, and absorption near the edge was often only half the measured."}, "notes": ["If p, d or f levels of Tl and Pa form a band edge, spin–orbit coupling mixes them, which can brighten a weak or forbidden transition, though not one that parity forbids, and can shrink the spread between polarisations. r²SCAN misplaces the f levels of Pa, so the transitions from or to them are unreliable.", "The onsets share the error of HSE06's gap. In our three tests on gaps that end in an empty f level, HSE06 without spin–orbit coupling lay 0 to 1.1 eV above the measured optical gap.", "Coordinates of k are in the reciprocal axes of the conventional cell.", "The remaining notes are on the crystal's structure and ground state.", "Few compounds of Pa have been made, so a missing competing phase is likelier than usual.", "Where empty 5f levels set the gap, that in r²SCAN can be far narrower than a hybrid functional's, and we haven't tested it against measurement.", "With spin–orbit coupling a gap in r²SCAN is usually too narrow, so it needn't be nearer the real one than the gap without."], "caution": "Some of these results are doubtful; see the notes after them.", "structure": {"cell": {"a": 8.77, "b": 10.065, "c": 6.974, "beta": 104.6}, "sites": [["Tl", "4e", 0, 0.1041, 0.25], ["Pa", "4e", 0, 0.6747, 0.25], ["B", "8f", 0.2018, 0.3929, 0.2073], ["O", "8f", 0.0902, 0.3227, 0.0695], ["O", "8f", 0.1591, 0.1674, 0.7], ["O", "8f", 0.1744, 0.4772, 0.7479]], "relaxed_in": "r²SCAN", "starting_structure": "a calculated one from the Alexandria database"}, "values": {"refractive_index_at_long_wavelengths": 1.86, "electronic_permittivity": 3.47, "refractive_index_at_589_nm": 1.9, "refractive_index_at_589_nm_by_polarisation": {"at 28° from c": 1.84, "at 43° from a": 1.92, "along b": 1.93}, "birefringence_at_long_wavelengths": 0.088, "birefringence_at_589_nm": 0.094, "abbe_number": 34, "onset_of_direct_absorption_at_1_per_μm_eV": 5.01, "onset_above_band_gap_eV": 0.27, "onset_of_direct_absorption_at_10_per_μm_eV": 5.31, "direct_absorption_at_589_nm_per_μm": 0, "efficiency_of_an_ideal_solar_cell_0.5_μm_thick_by_direct_absorption_percent": 0.0}, "ground_state": {"method": "r²SCAN", "program": "dft", "energy_above_hull_meV_per_atom": 42, "magnetic_order": "none"}, "notes_on_the_results": {"notes": ["Every transition is moved up by 1.36 eV, which makes the least direct gap 4.74 eV, as in HSE06. That is also its band gap.", "The transition across r²SCAN's least direct gap, at a point near k = (0.58, 0.33, 0.07), is forbidden or nearly so: its Kane energy 2|p|²/m is under 0.01 eV. The first transition at that point whose mean Kane energy is 1 eV or more lies 2.77 eV higher.", "Some polarisation reaches 1 per μm at 4.84 eV, and at 5.17 eV all of them do, a spread of 0.33 eV. The first polarisation lies at 46° from a and the last at 19° from c, 78° apart. In between, the strongest absorption falls back to 1.0 per μm, at 4.96 eV.", "Up to 12 eV, the mean ε₂, smoothed by 0.1 eV, has peaks of 1.7 at 5.5 eV, 3.8 at 6.5 eV, 4.3 at 8.2 eV and 4.1 at 9.4 eV.", "Spin–orbit coupling, which is left out, narrows the least direct gap by 0.09 eV, and may move the onsets by as much."]}, "run_times": {"this_property": ["HSE06 single point with band energies (20 atoms, 18 k-points, bands at 5 k-points): 1.9 min on 16 vCPUs (Intel Xeon).", "r²SCAN single point with independent-particle optics (20 atoms, 60 k-points, 30-point k-mesh for the optics, 155 bands, k·p interpolation between the k-points): 2.4 min on 4 vCPUs (Intel Xeon).", "r²SCAN single point with independent-particle optics (20 atoms, 60 k-points, 1 k-point for the optics, 57 empty bands): 49 s on 4 vCPUs (Intel Xeon).", "Together these used 43 vCPU-minutes."]}}